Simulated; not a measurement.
{"formula": "Yb2Sn", "space_group": "P6_3/mmc", "property": "phonon spectrum", "method": {"name": "harmonic phonons by finite displacements in r²SCAN", "program": "The DFT code for the forces and phonopy 4.13 for the interpolation, with our own scripts for the force constants and sums", "known_error": "In our tests on crystals that r²SCAN makes metals without moments, the entropy at 298 K was typically 2% from the measured one and at worst 13% too low (13 crystals), the highest optical frequency at Γ, without any longitudinal shift, typically 4% and at worst 14% (14), and the zone's boundary wasn't tested."}, "notes": ["The force constants are from frozen waves at 4 distinct wavevectors, on a superlattice that is at least 10 Å across. The softest waves were calculated again with more k-points.", "The electrons are smeared by 0.15 eV, which weakens any anomaly that comes from the Fermi surface.", "The sums over the modes are given whether or not the crystal survives to each temperature, and leave out anharmonicity, thermal expansion and the electrons' part.", "The k-points can move a metal's low modes far: in our tests a denser mesh raised one by half in one metal, and made a large imaginary one real in another.", "An instability that the Fermi surface causes between the calculated wavevectors could be missed, as could a weak one to a uniform strain.", "The Debye temperature is that of a Debye spectrum with the same mean frequency, and can lie far from the usual one, which rests on the sound waves.", "The dispersion's lines are in the reciprocal axes of the conventional cell, and run from Γ up to the wave that doubles the primitive cell. A point with * is interpolated, which is least sure for the lowest branches, and can make a real mode imaginary.", "The values leave out spin–orbit coupling.", "The remaining notes are on the crystal's structure and ground state.", "r²SCAN binds trivalent Yb too weakly, by about 0.6 eV for each Yb atom beyond its usual error, and divalent YbCl₂ by 0.4, in our tests against measurement. It also puts Yb's filled 4f levels too high, which narrows the gap of a compound of divalent Yb or closes it."], "caution": "The crystal's structure or ground state is in some doubt; see the notes after the results.", "structure": {"cell": {"a": 5.323, "c": 6.847}, "sites": [["Yb", "2a", 0, 0, 0], ["Yb", "2c", "1/3", "2/3", 0.25], ["Sn", "2d", "1/3", "2/3", 0.75]], "relaxed_in": "r²SCAN", "starting_structure": "a measured one from the Crystallography Open Database"}, "values": {"has_imaginary_modes": false, "highest_frequency_cm-1": 144, "optical_frequencies_at_gamma_cm-1": [52, 64, 64, 67, 67, 72, 81, 85, 85, 97, 110, 137, 137, 138, 138], "frequencies_at_zone_boundary_cm-1": {"M": [18, 46, 50, 54, 60, 61, 62, 73, 79, 83, 83, 91, 92, 111, 123, 130, 139, 140], "L": [36, 36, 51, 51, 71, 71, 72, 72, 81, 81, 83, 83, 99, 99, 126, 126, 140, 140], "A": [41, 41, 41, 41, 54, 54, 80, 80, 80, 80, 80, 80, 92, 92, 137, 137, 137, 137]}, "dispersion_cm-1": {"(ζ, 0, 0)": {"ζ = 0": [0, 0, 0, 52, 64, 64, 67, 67, 72, 81, 85, 85, 97, 110, 137, 137, 138, 138], "ζ = 1/8*": [14, 16, 27, 47, 64, 66, 67, 69, 72, 80, 84, 84, 96, 110, 136, 136, 138, 138], "ζ = 1/4*": [27, 29, 38, 50, 63, 63, 68, 72, 72, 80, 82, 85, 95, 110, 132, 134, 138, 139], "ζ = 3/8*": [23, 39, 44, 58, 60, 63, 64, 73, 77, 80, 82, 89, 93, 110, 127, 132, 139, 140], "ζ = 1/2": [18, 46, 50, 54, 60, 61, 62, 73, 79, 83, 83, 91, 92, 111, 123, 130, 139, 140]}, "(ζ, ζ, 0)": {"ζ = 0": [0, 0, 0, 52, 64, 64, 67, 67, 72, 81, 85, 85, 97, 110, 137, 137, 138, 138], "ζ = 1/6*": [32, 33, 34, 51, 62, 66, 70, 71, 72, 79, 81, 89, 94, 110, 131, 131, 139, 140], "ζ = 1/4*": [28, 39, 43, 55, 58, 61, 67, 71, 71, 84, 91, 91, 98, 110, 123, 125, 140, 143], "ζ = 1/3*": [33, 33, 46, 56, 56, 61, 65, 69, 69, 88, 88, 104, 104, 107, 118, 118, 140, 144], "ζ = 1/2": [18, 46, 50, 54, 60, 61, 62, 73, 79, 83, 83, 91, 92, 111, 123, 130, 139, 140]}, "(0, 0, ζ)": {"ζ = 0": [0, 0, 0, 52, 64, 64, 67, 67, 72, 81, 85, 85, 97, 110, 137, 137, 138, 138], "ζ = 1/8*": [11, 11, 17, 52, 61, 61, 70, 70, 72, 82, 85, 85, 96, 108, 137, 137, 137, 137], "ζ = 1/4*": [22, 22, 33, 55, 55, 55, 73, 74, 74, 84, 84, 84, 93, 104, 137, 137, 137, 137], "ζ = 3/8*": [32, 32, 47, 49, 49, 56, 75, 77, 77, 82, 82, 87, 88, 98, 137, 137, 137, 137], "ζ = 1/2": [41, 41, 41, 41, 54, 54, 80, 80, 80, 80, 80, 80, 92, 92, 137, 137, 137, 137]}}, "density_of_states": {"bin_width_cm-1": 10, "percent_of_modes": [0, 0, 3, 7, 6, 7, 13, 13, 15, 7, 5, 1, 6, 12, 4]}, "mean_frequency_cm-1": 83, "mean_frequency_by_element_cm-1": {"Yb": 74, "Sn": 102}, "debye_temperature_of_the_mean_frequency_K": 160, "widest_gap_cm-1": 7, "branch_groups": [{"branches": 14, "range_cm-1": [0, 111], "kinetic_energy_percent": {"Yb": 76, "Sn": 24}}, {"branches": 4, "range_cm-1": [118, 144], "kinetic_energy_percent": {"Sn": 66, "Yb": 34}}], "zero_point_energy_meV_per_atom": 15.5, "vibrational_free_energy_meV_per_atom": {"50 K": 13, "100 K": 4, "200 K": -30, "298 K": -77, "600 K": -264, "1000 K": -572}, "vibrational_entropy_J_per_K_mol_atoms": {"50 K": 11.0, "100 K": 24.4, "200 K": 40.5, "298 K": 50.2, "600 K": 67.5, "1000 K": 80.2}, "isochoric_heat_capacity_J_per_K_mol_atoms": {"50 K": 15.8, "100 K": 21.9, "200 K": 24.1, "298 K": 24.6, "600 K": 24.8, "1000 K": 24.9}, "isochoric_specific_heat_at_298_K_J_per_g_K": 0.159, "mean_on_site_force_constant_N_per_m": {"Yb": 65, "Sn": 79}, "rms_displacement_along_one_axis_at_298_K_Å": {"Yb": 0.119, "Sn": 0.1}, "rms_displacement_along_one_axis_at_0_K_Å": {"Yb": 0.04, "Sn": 0.04}, "rms_displacement_by_axis_at_298_K_Å": {"Yb": {"c": 0.127, "perpendicular to c": 0.115}, "Sn": {"c": 0.109, "perpendicular to c": 0.095}}}, "ground_state": {"method": "r²SCAN", "program": "dft", "energy_above_hull_meV_per_atom": 0, "magnetic_order": "none"}, "notes_on_the_results": {"notes": ["The zone's boundary is listed only where a wave doubles the cell. The softest mode there has 97% of its kinetic energy on Yb. Yb moves furthest.", "The remaining notes are on the crystal's structure and ground state.", "One compound that might be among its lowest competing phases, Yb₅Sn₃ (from the Materials Project, space group P6_3/mcm, with 16 atoms in its primitive cell), went uncalculated, so the energy above the hull may be too low.", "Learned potentials relaxed some other structures of this formula and put them higher, and DFT didn't calculate them, so one may still be lower.", "Spin–orbit coupling takes the ground state's density of states at the Fermi level from 0.73 to 7.49 per eV per atom. So large a change may come from a sharp peak, and is then unreliable."]}, "run_times": {"this_property": ["r²SCAN single point, 2 runs (6 atoms): 17 s (800 k-points) and 45 s (2,304 k-points) on 4 vCPUs (Intel Xeon).", "r²SCAN single point, 19 runs: from 16 s (6 atoms, 800 k-points) to 3.8 min (12 atoms, 1,152 k-points) on 16 vCPUs, summing to 24 min.", "phonopy, phonon spectrum and thermal properties from given force constants (6 atoms): 1 s on 4 vCPUs (Intel Xeon).", "phonopy, phonon density of states from given force constants (6 atoms): 1 s on 4 vCPUs (Intel Xeon).", "phonopy, phonon dispersion from given force constants (6 atoms): 1 s on 4 vCPUs (Intel Xeon).", "Together these used 6.4 vCPU-hours."]}}